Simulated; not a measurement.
{"material": "amorphous La₀.₆Al₀.₄O₀.₉₁N₀.₃₉ on 4H-SiC", "family": "amorphous insulators on GaN and silicon carbide", "design": {"channel": "4H-SiC", "host": "La", "guest": "Al", "share": 0.4, "nitrogen": 0.3}, "what": "one cell of amorphous La₀.₆Al₀.₄O₀.₉₁N₀.₃₉", "formula": "Al18La27N17O42", "method": "Quenched from the melt with the learned potential PET-MAD, which also gave the vibrations, and relaxed with its cell in r²SCAN (our DFT code). The gap with vibrations is from one snapshot, so its difference from the gap at rest is noisy. A gap is at Γ. It passes over one filled level for every 20 anions, and up to as many empty ones that are spread over fewer than ten atoms. The optical permittivity is from r²SCAN in VASP.", "check_against_measurements": {"summary": "Barriers for holes were compared with 18 photoemission values from three groups, mostly of simple oxides on GaN. A change of insulator within one group's values was 0.63 eV off, against 1.03 eV for predicting no change, but among the metal oxides alone it was hardly better than predicting no change. Barriers for electrons failed the same check (1.6 eV off, no better than no change), and oxynitrides, the interface's own dipole and the other properties are unchecked.", "properties": {"barrier for holes": {"bar": "missed, with an error in a change of 0.63 eV, where 0.5 was allowed and predicting no change gives 1.03", "least_change_taken_as_resolved": "0.65 eV"}}, "failed": {"barrier for electrons": "an error in a change of 1.63 eV, against a bar of 0.50 and 1.60 for predicting no change"}}, "known_limit": "Against 12 measured cases on GaN and SiC, ten of this method's conduction edges were within about 0.8 eV, as often high as low. MgO's was about 3 eV too low, and that of an oxide of Al and Ti 1.5 eV too high. So a change in the barrier for electrons between insulators was no better than predicting none.", "caveats": ["By our own rule, a cell is partly crystallised if its cations' strongest Bragg peak is over half a perfect crystal's. Glassy ones have 0.15 to 0.4 of it, and some lie between.", "The hybrid's gaps of these glasses can miss those of real films by about 2 eV either way. Silica's is 9.9 eV against a measured 8.9 (Afanas'ev and Stesmans, 2000), and MgO's barriers on GaN are 2.3 eV for holes and 0.1 for electrons, against a measured 1.2 and 2.8 (Supardan and colleagues, 2019)."], "quench_ps": 14.4, "partly_crystallised": false, "density_g_cm3": 5.105, "optical_permittivity_zz": 4.229, "gap_ev": {"r2scan": 2.683, "hse06": 3.456, "dielectric_dependent_pbe0": 4.086, "dielectric_dependent_pbe0_with_vibrations": 3.923}, "cations": {"Al": {"anions_around": 4.0, "median_bond_angstrom": 1.814}, "La": {"anions_around": 6.333, "median_bond_angstrom": 2.524}}, "largest_force_left_ev_angstrom": 0.022, "structure_from_learned_potential": {"lattice_angstrom": [[11.849, 0.0, 0.0], [0.0, 11.849, 0.0], [0.0, 0.0, 11.849]], "sites_fractional": [["N", 0.057, 0.2516, 0.7988], ["Al", 0.5184, 0.9858, 0.7089], ["Al", 0.6569, 0.6564, 0.2898], ["O", 0.9339, 0.5319, 0.559], ["Al", 0.4293, 0.6237, 0.3986], ["La", 0.7545, 0.8636, 0.5292], ["O", 0.1608, 0.7362, 0.5114], ["Al", 0.3598, 0.4537, 0.2901], ["O", 0.1479, 0.8832, 0.8956], ["O", 0.7033, 0.5163, 0.3167], ["La", 0.3227, 0.9934, 0.1251], ["O", 0.2144, 0.1124, 0.8972], ["N", 0.9516, 0.0336, 0.8908], ["O", 0.1565, 0.6062, 0.0015], ["La", 0.3559, 0.3892, 0.5477], ["Al", 0.5335, 0.9488, 0.9688], ["O", 0.0085, 0.4467, 0.281], ["O", 0.3195, 0.9713, 0.3341], ["La", 0.1541, 0.8613, 0.3659], ["O", 0.5875, 0.2896, 0.2329], ["O", 0.7728, 0.7442, 0.3452], ["Al", 0.0144, 0.5835, 0.9372], ["O", 0.8046, 0.3151, 0.3094], ["La", 0.0506, 0.3767, 0.6511], ["N", 0.5661, 0.8713, 0.6123], ["O", 0.6819, 0.9551, 0.9944], ["La", 0.6301, 0.2008, 0.0567], ["O", 0.8742, 0.8722, 0.162], ["O", 0.0097, 0.7116, 0.2765], ["O", 0.4326, 0.5627, 0.9298], ["La", 0.078, 0.7756, 0.7564], ["La", 0.2514, 0.5415, 0.8273], ["La", 0.8103, 0.8703, 0.868], ["O", 0.6737, 0.7059, 0.8364], ["O", 0.7423, 0.4281, 0.104], ["N", 0.6686, 0.2608, 0.5473], ["O", 0.4668, 0.3068, 0.6892], ["La", 0.2743, 0.1613, 0.3943], ["N", 0.7721, 0.4757, 0.8739], ["Al", 0.1, 0.0177, 0.9387], ["La", 0.4069, 0.1922, 0.8575], ["O", 0.2985, 0.5986, 0.322], ["N", 0.2144, 0.5141, 0.5951], ["N", 0.2781, 0.3544, 0.9298], ["O", 0.9467, 0.9062, 0.3969], ["La", 0.1541, 0.4272, 0.1186], ["Al", 0.738, 0.1475, 0.6344], ["O", 0.6869, 0.5041, 0.6485], ["La", 0.6447, 0.1541, 0.369], ["La", 0.4637, 0.8827, 0.4431], ["Al", 0.1564, 0.2555, 0.9165], ["O", 0.9617, 0.304, 0.4751], ["La", 0.8798, 0.5719, 0.1799], ["La", 0.6645, 0.8865, 0.1836], ["N", 0.3706, 0.4686, 0.14], ["Al", 0.2657, 0.6651, 0.5942], ["O", 0.4825, 0.8529, 0.0761], ["O", 0.145, 0.0234, 0.5013], ["La", 0.8939, 0.0833, 0.0965], ["La", 0.0687, 0.8046, 0.0717], ["N", 0.1031, 0.0105, 0.0967], ["N", 0.9664, 0.4752, 0.0358], ["N", 0.5183, 0.7159, 0.315], ["N", 0.0149, 0.1773, 0.2741], ["La", 0.8302, 0.6062, 0.7359], ["Al", 0.8423, 0.3908, 0.9861], ["O", 0.7208, 0.0821, 0.1952], ["O", 0.8368, 0.2163, 0.719], ["Al", 0.406, 0.4227, 0.9975], ["O", 0.0476, 0.5571, 0.792], ["O", 0.2105, 0.25, 0.5844], ["La", 0.7727, 0.4254, 0.4941], ["Al", 0.9557, 0.3121, 0.323], ["La", 0.092, 0.5587, 0.433], ["Al", 0.6946, 0.388, 0.2377], ["Al", 0.918, 0.1842, 0.8445], ["Al", 0.8986, 0.8122, 0.2954], ["O", 0.2652, 0.363, 0.3584], ["O", 0.6937, 0.6718, 0.144], ["N", 0.825, 0.2374, 0.9659], ["La", 0.1926, 0.0912, 0.686], ["Al", 0.1208, 0.1517, 0.1633], ["O", 0.4588, 0.1634, 0.4768], ["N", 0.4732, 0.0853, 0.0076], ["La", 0.6367, 0.5741, 0.9773], ["N", 0.9464, 0.7249, 0.9234], ["N", 0.2783, 0.7155, 0.7377], ["O", 0.6246, 0.9516, 0.3723], ["O", 0.5012, 0.9025, 0.8332], ["Al", 0.5311, 0.2, 0.604], ["La", 0.4951, 0.73, 0.7366], ["O", 0.0942, 0.2507, 0.0532], ["O", 0.7932, 0.0528, 0.5338], ["O", 0.2391, 0.8072, 0.1768], ["La", 0.6644, 0.3478, 0.7717], ["O", 0.5284, 0.3459, 0.9476], ["O", 0.4023, 0.6851, 0.5309], ["La", 0.377, 0.6812, 0.1351], ["La", 0.9702, 0.0968, 0.4563], ["O", 0.4634, 0.4784, 0.3993], ["O", 0.2625, 0.164, 0.2025], ["O", 0.8737, 0.8088, 0.6829], ["O", 0.3806, 0.0553, 0.6924], ["N", 0.6068, 0.1114, 0.7135]]}, "structure_after_r2scan": {"lattice_angstrom": [[11.629, -0.079, 0.243], [-0.079, 11.987, 0.046], [0.243, 0.046, 12.014]], "sites_fractional": [["N", 0.0563, 0.2609, 0.8021], ["Al", 0.5169, 0.9852, 0.7093], ["Al", 0.6568, 0.6582, 0.2895], ["O", 0.9373, 0.5274, 0.5583], ["Al", 0.4282, 0.6227, 0.3907], ["La", 0.7566, 0.8659, 0.531], ["O", 0.1693, 0.7297, 0.5092], ["Al", 0.3628, 0.452, 0.2829], ["O", 0.1535, 0.8885, 0.8963], ["O", 0.7036, 0.52, 0.3168], ["La", 0.3228, 0.9913, 0.1277], ["O", 0.2138, 0.1195, 0.8917], ["N", 0.9555, 0.0392, 0.8898], ["O", 0.1574, 0.6062, 0.9993], ["La", 0.3615, 0.386, 0.5397], ["Al", 0.5393, 0.9489, 0.9697], ["O", 0.011, 0.4449, 0.2806], ["O", 0.3261, 0.9707, 0.3327], ["La", 0.1536, 0.8579, 0.3703], ["O", 0.5798, 0.291, 0.2471], ["O", 0.7668, 0.7474, 0.3487], ["Al", 0.014, 0.5859, 0.9393], ["O", 0.8007, 0.3194, 0.309], ["La", 0.0471, 0.3708, 0.6478], ["N", 0.5644, 0.8705, 0.6146], ["O", 0.6886, 0.9493, 0.9965], ["La", 0.6215, 0.2113, 0.0671], ["O", 0.8726, 0.878, 0.168], ["O", 0.0065, 0.714, 0.2731], ["O", 0.4372, 0.5611, 0.9202], ["La", 0.0906, 0.7777, 0.762], ["La", 0.2493, 0.5305, 0.8209], ["La", 0.8145, 0.8688, 0.8661], ["O", 0.6751, 0.7047, 0.8388], ["O", 0.7337, 0.4253, 0.1066], ["N", 0.6728, 0.2633, 0.5509], ["O", 0.4586, 0.3067, 0.6897], ["La", 0.2793, 0.1598, 0.3899], ["N", 0.7743, 0.4761, 0.8764], ["Al", 0.1032, 0.0203, 0.9389], ["La", 0.4102, 0.1856, 0.8592], ["O", 0.2968, 0.5947, 0.3175], ["N", 0.2163, 0.5076, 0.5929], ["N", 0.2756, 0.3571, 0.9327], ["O", 0.946, 0.9057, 0.397], ["La", 0.1532, 0.4248, 0.1136], ["Al", 0.7388, 0.1513, 0.636], ["O", 0.691, 0.5033, 0.6527], ["La", 0.6484, 0.1542, 0.373], ["La", 0.461, 0.8764, 0.4492], ["Al", 0.1537, 0.2579, 0.9164], ["O", 0.9578, 0.303, 0.4713], ["La", 0.8818, 0.5691, 0.1834], ["La", 0.6594, 0.886, 0.1876], ["N", 0.3744, 0.4706, 0.134], ["Al", 0.269, 0.6565, 0.5925], ["O", 0.4819, 0.8503, 0.0732], ["O", 0.1473, 0.0203, 0.5004], ["La", 0.8885, 0.0842, 0.0935], ["La", 0.0648, 0.8085, 0.073], ["N", 0.1031, 0.0122, 0.0941], ["N", 0.9634, 0.4754, 0.0364], ["N", 0.516, 0.7212, 0.3085], ["N", 0.0089, 0.1763, 0.2728], ["La", 0.8366, 0.6064, 0.7342], ["Al", 0.8386, 0.3908, 0.9885], ["O", 0.7108, 0.0852, 0.1938], ["O", 0.8397, 0.2153, 0.7203], ["Al", 0.4057, 0.4252, 0.9911], ["O", 0.0469, 0.5593, 0.7951], ["O", 0.2049, 0.247, 0.5763], ["La", 0.7729, 0.4288, 0.4933], ["Al", 0.9533, 0.3107, 0.322], ["La", 0.1002, 0.5512, 0.4294], ["Al", 0.6883, 0.3913, 0.2439], ["Al", 0.916, 0.1872, 0.8463], ["Al", 0.8962, 0.8135, 0.297], ["O", 0.2669, 0.362, 0.3564], ["O", 0.7, 0.6728, 0.1456], ["N", 0.818, 0.2392, 0.9663], ["La", 0.1897, 0.0936, 0.6839], ["Al", 0.1186, 0.1506, 0.1618], ["O", 0.4581, 0.1729, 0.4818], ["N", 0.4762, 0.0834, 0.0091], ["La", 0.6401, 0.5768, 0.9815], ["N", 0.9493, 0.7269, 0.9255], ["N", 0.281, 0.7067, 0.7342], ["O", 0.6229, 0.9541, 0.377], ["O", 0.5073, 0.9053, 0.8359], ["Al", 0.5307, 0.2037, 0.6071], ["La", 0.4961, 0.7303, 0.7457], ["O", 0.0897, 0.248, 0.0537], ["O", 0.7947, 0.0544, 0.5389], ["O", 0.2349, 0.8076, 0.1777], ["La", 0.6661, 0.3497, 0.7753], ["O", 0.5271, 0.3438, 0.9444], ["O", 0.4075, 0.6746, 0.5259], ["La", 0.3721, 0.6818, 0.1315], ["La", 0.974, 0.0982, 0.4552], ["O", 0.4663, 0.4808, 0.3868], ["O", 0.261, 0.1623, 0.2009], ["O", 0.8718, 0.8081, 0.6817], ["O", 0.3757, 0.0482, 0.6961], ["N", 0.6017, 0.1144, 0.7137]]}, "run_times": ["r²SCAN and HSE06 on the channel's crystal in our DFT code (8 atoms): 8 s on 16 vCPUs (Intel Xeon).", "melt, quench and vibrations of the glass with PET-MAD, 6 runs (104 atoms): 1,958 to 2,063 s each on 4 vCPUs (AMD EPYC).", "r²SCAN relaxation of the glass in our DFT code, 6 runs (104 atoms): 198 to 858 s each on 16 vCPUs (AMD EPYC, Intel Xeon).", "levels of the glass in our DFT code, once with HSE06 and twice with dielectric-dependent PBE0, 6 runs (104 atoms): 335 to 653 s each on 16 vCPUs (AMD EPYC, Intel Xeon).", "melt and quench of the insulator on the channel with PET-MAD, 10 runs (282 atoms): 725 to 1,823 s each on 16 vCPUs (AMD EPYC, Intel Xeon).", "r²SCAN relaxation of the stack in our DFT code, 10 runs (378 atoms): 339 to 571 s each on 16 vCPUs (AMD EPYC, Intel Xeon)."]}